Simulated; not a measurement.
{"formula": "RbTlFeBr4", "space_group": "P2_1", "property": "magnetic ground state among collinear orders", "method": {"name": "r²SCAN+U+rVV10 (U = 2.5 eV on Fe)", "program": "dft", "known_error": "On oxides and halides with a U in our tests, it told rightly whether a magnet has a net moment or is an antiferromagnet in 158 of 184, missed measured ordered moments by 0.3 μB on average, and gave an order to 10 of 11 that really have none. Its competing phases and elements may have used any of our builds. Put on one zero, their energies agreed within 0.13 meV per atom in nine of ten, but about one magnetic run in fifty ended in another state."}, "notes": ["The moments are spins alone, and a site's is that within a sphere whose radius is about 0.4 of its atom's shortest bond.", "A label such as Br4 counts that element's sites, in the structure's order.", "The values with spin–orbit coupling rest on a further run, with no atom moved and the spins started along c. All the others leave it out.", "In our tests on five chlorides and bromides, the gap in r²SCAN with a U was up to 1.5 eV too narrow.", "With a U, an order of the d orbitals can distort a crystal far more than it really does."], "caution": "Some of these results are doubtful; see the notes after them.", "values": {"magnetic_order": "antiferromagnetic", "kind_of_order_is_decided_in_this_method": true, "net_moment_μB_per_formula_unit": 0.0, "site_moments_μB": {"Fe": [3.52, -3.52], "Br4": [0.04, -0.04], "Br3": [0.03, -0.03], "Br2": [0.04, -0.04], "Br1": [0.03, -0.03]}, "with_spin_orbit": {"sizes_of_spin_moments_μB": {"Fe": 3.52}}, "without_it_on_the_same_k_points": {"sizes_of_spin_moments_μB": {"Fe": 3.52}}, "list_of_orders": [{"order": "spins opposed in half of the Fe–Fe pairs at 5.99 Å, half at 6.34 Å, half at 6.96 Å and none at 7.16 Å", "energy_meV_per_magnetic_atom": -0.9}, {"order": "spins opposed in half of the Fe–Fe pairs at 5.99 Å, half at 6.34 Å, half at 6.96 Å and all at 7.16 Å", "energy_meV_per_magnetic_atom": -0.8}, {"order": "the ground state's order (spins opposed in all of the Fe–Fe pairs at 5.99 Å, all at 6.34 Å, all at 6.96 Å and none at 7.16 Å)", "energy_meV_per_magnetic_atom": -0.8}, {"order": "spins opposed in all of the Fe–Fe pairs at 5.99 Å, none at 6.34 Å, all at 6.96 Å and none at 7.16 Å", "energy_meV_per_magnetic_atom": -0.6}, {"order": "parallel spins", "energy_meV_per_magnetic_atom": 0}]}, "structure": {"cell": {"a": 7.162, "b": 7.388, "c": 9.417, "beta": 109.73}, "sites": [["Rb", "2a", 0.1995, 0, 0.0388], ["Tl", "2a", 0.2795, 0.0029, 0.578], ["Fe", "2a", 0.2145, 0.4933, 0.7818], ["Br", "2a", 0.0166, 0.2509, 0.2826], ["Br", "2a", 0.0237, 0.74, 0.2892], ["Br", "2a", 0.3678, 0.4973, 0.0583], ["Br", "2a", 0.4257, 0.4746, 0.6284]], "relaxed_in": "r²SCAN+U+rVV10 (U = 2.5 eV on Fe)", "starting_structure": "a calculated one from the Alexandria database"}, "ground_state": {"method": "r²SCAN+U+rVV10", "program": "dft", "energy_above_hull_meV_per_atom": 35}, "notes_on_the_results": {"notes": ["By their coarse meshes of k-points, the list's energies can be several meV off.", "The lowest orders that were compared lie within 1 meV per magnetic atom of each other, so in this method the crystal would order only below about 10 K, if at all, unless other pairs of spins couple more strongly.", "The crystal's relaxation began in space group P2_1/m with 14 atoms in the primitive cell, and didn't keep that symmetry.", "Spins are opposed in all of the Fe–Fe pairs at 5.99 Å and in all at 6.34 Å. The spins form alternating (001) layers, 3.9 to 5.0 Å apart.", "This is the lowest state found from 11 collinear starts. The list's distances and energies, per Fe, are from rougher runs with fewer k-points, on the structure relaxed from parallel spins. With the full k-points, and relaxed only where that promised a gain, this state lies 0.8 meV per Fe below parallel spins. Relaxing this order promised next to no gain, so its structure is the one to which the parallel start relaxed. The list leaves out further states, from −0.5 up.", "The electrons with a U may settle in several states, and this is the lowest that a search found in this cell. The orbitals with a U have less symmetry than the starting structure, and the atoms were free to follow."]}}